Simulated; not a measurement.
{"formula": "Ni3(PO4)2", "space_group": "P2_1/c", "property": "refractive index and optical absorption", "method": {"name": "r²SCAN+U by independent particles, moved to HSE06's gap, without excitons, local fields, phonons or spin–orbit coupling", "program": "dft", "known_error": "We have no test on magnets, and in our tests on 54 other crystals with direct gaps over 1.2 eV, it missed the refractive index measured below the gap by 3% on average."}, "notes": ["In a magnet one shift for all transitions is crude, and those within an ion's own shell, which colour many such crystals, are missing.", "The onsets share the error of HSE06's gap. In our tests on 44 magnetic insulators of 3d metals, HSE06 missed the measured gap, mostly an edge of absorption, by 0.7 eV on average, and was usually too wide.", "Coordinates of k are in the reciprocal axes of the conventional cell.", "The remaining notes are on the crystal's structure and ground state.", "In our tests on oxides of divalent Mn or Ni, the gap in r²SCAN with a U was mostly too narrow, by up to 1.8 eV.", "r²SCAN+U can choose the wrong magnetic order, or give one to a crystal that really has none."], "caution": "The crystal's structure or ground state is in some doubt; see the notes after the results.", "structure": {"cell": {"a": 5.833, "b": 4.705, "c": 10.119, "beta": 91.07}, "sites": [["Ni", "2a", 0, 0, 0], ["Ni", "4e", 0.2575, 0.0133, 0.7261], ["P", "4e", 0.249, 0.578, 0.9052], ["O", "4e", 0.0341, 0.7345, 0.838], ["O", "4e", 0.2325, 0.2452, 0.3986], ["O", "4e", 0.2437, 0.6922, 0.0478], ["O", "4e", 0.4489, 0.7003, 0.8269]], "relaxed_in": "r²SCAN+U (U = 2.4 eV on Ni)", "starting_structure": "a measured one from the Crystallography Open Database"}, "values": {"refractive_index_at_long_wavelengths": 1.76, "electronic_permittivity": 3.09, "refractive_index_at_589_nm": 1.78, "refractive_index_at_589_nm_by_polarisation": {"at 37° from a": 1.74, "at 36° from c": 1.79, "along b": 1.81}, "birefringence_at_long_wavelengths": 0.063, "birefringence_at_589_nm": 0.068, "abbe_number": 52, "onset_of_direct_absorption_at_1_per_μm_eV": 5.38, "onset_above_band_gap_eV": 0.23, "onset_of_direct_absorption_at_10_per_μm_eV": 5.64, "direct_absorption_at_589_nm_per_μm": 0, "efficiency_of_an_ideal_solar_cell_0.5_μm_thick_by_direct_absorption_percent": 0.0}, "ground_state": {"method": "r²SCAN+U", "program": "dft", "energy_above_hull_meV_per_atom": 0, "magnetic_order": "ferrimagnetic", "kind_of_order_is_decided_in_this_method": false}, "notes_on_the_results": {"notes": ["Every transition is moved up by 1.25 eV, which makes the least direct gap 5.31 eV, as in HSE06. The band gap in HSE06 is 5.15 eV, and without a phonon or the flip of a spin nothing is absorbed between the two.", "The transition across r²SCAN+U's least direct gap, at the zone-boundary point k = (0.5, 0, 0), is weak: its Kane energy 2|p|²/m is 0.01 eV, as a mean over polarisations. No transition at that point up to 3.0 eV higher has a mean Kane energy of 1 eV.", "The polarisations' onsets lie close together: their spread, from where one reaches 1 per μm to where all do, is 0.06 eV.", "Up to 12 eV, the mean ε₂, smoothed, has a peak of 1.5 at 6.0 eV.", "The remaining notes are on the crystal's structure and ground state.", "The magnetic order is undecided, since the lowest states are too close to rank with confidence.", "The gap depends on the order: in r²SCAN+U and on the same k-points, another state, with opposed spins and no net moment, has a gap that is 0.06 eV wider."]}, "run_times": {"this_property": ["HSE06 single point with band energies (26 atoms, 24 k-points, bands at 2 k-points, spin-polarised): 1.8 min on 16 vCPUs (AMD EPYC).", "r²SCAN+U single point with independent-particle optics, 2 runs (26 atoms, 144 k-points, spin-polarised): 2.1 min (1 k-point for the optics, 71 empty bands) and 16 min (96 empty bands) on 16 vCPUs (AMD EPYC).", "Together these used 5.3 vCPU-hours."]}}